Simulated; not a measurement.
{"formula": "Ba4SrMn2O9", "space_group": "P321", "property": "piezoelectric response", "method": {"name": "r²SCAN+U (U = 1.7 eV on Mn), from the Berry phases and stresses of strained cells, the Born charges and the vibrations at Γ, at 0 K, with those charges from Berry phases, and with the electronic permittivity in HSE06, in its magnetic order", "program": "dft", "known_error": "In our tests of r²SCAN on three crystals like wurtzite, d₃₃ was 2 to 20% from the measured one, and a soft crystal's coefficients, or those whose electrons' and atoms' parts largely cancel, can be much further off; none of those tests was on a magnet."}, "notes": ["Perturbation theory here doesn't take r²SCAN with spin, so the electronic permittivity, on which k² and g rest in part, is HSE06's. In our tests HSE06's electronic permittivity was 5% below the measured one in MnO, and 7 to 25% below PBEsol+U's in four oxides.", "The coefficients are the independent ones of one domain, in Voigt's notation, with x along a and y in the plane of a and b. e is for a held strain, and d for a free crystal. Both change sign in the inverted crystal.", "The remaining notes are on the crystal's structure and ground state.", "In our tests on oxides, the gap in r²SCAN with a U missed measured ones by 0.5 eV on average, and was about as often too wide as too narrow.", "r²SCAN+U can choose the wrong magnetic order, or give one to a crystal that really has none."], "structure": {"cell": {"a": 10.116, "c": 8.438}, "sites": [["Ba", "3e", 0.3612, 0, 0], ["Ba", "3f", 0.3257, 0, 0.5], ["Ba", "6g", 0.0305, 0.6919, 0.7386], ["Sr", "1a", 0, 0, 0], ["Sr", "2d", "1/3", "2/3", 0.2474], ["Mn", "2c", 0, 0, 0.3472], ["Mn", "2d", "1/3", "2/3", 0.591], ["Mn", "2d", "1/3", "2/3", 0.9], ["O", "3f", 0.8567, 0, 0.5], ["O", "6g", 0.007, 0.1628, 0.2221], ["O", "6g", 0.1801, 0.5261, 0.7467], ["O", "6g", 0.1835, 0.6807, 0.0254], ["O", "6g", 0.1833, 0.6769, 0.4681]], "relaxed_in": "r²SCAN+U (U = 1.7 eV on Mn)", "starting_structure": "a guess, made by putting other elements into another crystal's structure, and relaxing or resizing it with learned potentials"}, "values": {"largest_longitudinal_e_C_per_m2": 0.15, "largest_longitudinal_d_pC_per_N": 1.8, "largest_shear_d_pC_per_N": 3.5, "size_of_hydrostatic_d_pC_per_N": 0.0, "largest_longitudinal_g_mV_m_per_N": 13.0, "largest_thickness_coupling_k2_percent": 0.1, "largest_shear_thickness_coupling_k2_percent": 0.4, "largest_clamped_film_e31f_C_per_m2": 0.22, "largest_harvesting_figure_GPa": 0.36, "e_C_per_m2": {"e11": 0.15, "e14": 0.01}, "d_pC_per_N": {"d11": 1.8, "d14": 0.1}, "elastic_constants_GPa": {"C11": 152, "C12": 64.7, "C13": 47.4, "C33": 227, "C44": 39.4, "C14": 0.1}}, "ground_state": {"method": "r²SCAN+U", "program": "dft", "energy_above_hull_meV_per_atom": 0, "magnetic_order": "antiferromagnetic"}, "notes_on_the_results": {"notes": ["The longitudinal e is largest in size along a, at +0.15 C/m². Of that, +0.03 comes from the electrons with the atoms held, and +0.12 from the atoms' shifts, to which the vibration at 164 cm⁻¹ (41% O, 31% Ba and 25% Mn, by kinetic energy) gives +0.18.", "A plate's most nearly longitudinal thickness vibration has a coupling k² of up to 0.1%, with the plate's normal along a. Along it, the static permittivity with the cell held is 15.2, and the stiffness against stretching is 152 GPa. A shear thickness vibration's k² is up to 0.4%, with the normal along (x, y, z) = (0.00, 1.00, 0.02). Its motion is along (x, y, z) = (1.00, 0.00, 0.00), with an e of 0.15 C/m² in size and a stiffness at zero field of 43.6 GPa. The static permittivity along that normal is 15.2.", "In a film that its substrate holds in the plane, the transverse coefficient e₃₁,f, which is the charge on its faces for a stretch in the plane, is up to 0.22 C/m² in size, with the film's normal along a. With that normal, e₃₁,f is −0.22 C/m² for a stretch along (x, y, z) = (0.00, 1.00, −0.03), against −0.05 for one across that. Of the −0.22, −0.05 comes from the electrons with the atoms held, and −0.17 from the atoms' shifts, to which the vibration at 164 cm⁻¹ (41% O, 31% Ba and 25% Mn, by kinetic energy) gives −0.25. The harvesting figure e₃₁,f²/ε is up to 0.36 GPa, with the normal along a, where the film's relative permittivity is 15.2.", "In size, the largest longitudinal d is 1.8 pC/N, along a. The largest voltage coefficient g of a plate with electrodes on its faces, which is d over the free crystal's permittivity, both along its normal, is 13.0 mV m/N, along a. The largest shear coefficient of any cut is 3.5 pC/N in size, with the field along (x, y, z) = (0.00, 1.00, 0.02), and the shear in a plane that contains the field. The crystal isn't polar, so an equal pressure on all sides gives no polarisation.", "For comparison, the crystal was relaxed again and calculated wholly in PBEsol, with a U of 3.9 eV on Mn. Its volume there is 2.5% smaller. Its gap on the k-mesh is then 2.36 eV. That gives a largest longitudinal e of 0.15 C/m² and d of 1.7 pC/N. That relaxation, and any run in PBEsol with phonons or Berry phases, count in this record's times, but not in its values."]}, "run_times": {"this_property": ["r²SCAN+U finite-difference Γ-point phonons with their ground state (48 atoms, 36 k-points, spin-polarised): 2.1 h on 16 vCPUs (Intel Xeon).", "r²SCAN+U single point with Berry-phase polarisation, 54 runs (48 atoms, spin-polarised): from 45 s to 3.9 min (both of those: 36 k-points) on 16 vCPUs (Intel Xeon), summing to 91 min.", "HSE06 single point (48 atoms, 9 k-points, spin-polarised): 2.2 min on 16 vCPUs (Intel Xeon).", "HSE06 DFPT permittivity and Born charges with their ground state (48 atoms, 9 k-points, further k-points of its own for the field's response, spin-polarised): 27 min on 32 vCPUs (Intel Xeon).", "PBEsol+U single point, 2 runs (48 atoms, spin-polarised): 22 s (18 k-points) and 67 s (80 k-points) on 16 vCPUs (Intel Xeon).", "PBEsol+U relaxation (48 atoms, 18 k-points, spin-polarised, 6 steps): 26 s on 16 vCPUs (Intel Xeon).", "PBEsol+U single point with band energies, 2 runs (48 atoms, 80 k-points, spin-polarised): 2.1 min (bands at 4 k-points) and 3.4 min (bands at 26 k-points) on 16 vCPUs (Intel Xeon).", "PBEsol+U DFPT Γ-point phonons, permittivity and Born charges with their ground state (48 atoms, 36 k-points, further k-points of its own for the field's response, spin-polarised): 57 min on 16 vCPUs (Intel Xeon).", "PBEsol+U single point with Berry-phase polarisation, 5 runs (48 atoms, 3×3×3 k-mesh, spin-polarised): 34 to 57 s each on 16 vCPUs (Intel Xeon), summing to 3.9 min.", "Together these used 90 vCPU-hours."]}}